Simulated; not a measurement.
{"formula": "C14H30CuN8O2S2", "space_group": "P-1", "property": "orbital make-up of the electronic states", "method": {"name": "r²SCAN+rVV10, with Löwdin's projections of the states", "program": "our DFT code", "known_error": "In our tests on 61 crystals, our DFT code and VASP agreed within 0.05 eV on a centre and 1 point on a share nine times in ten, but another choice of orbitals often changes a share by 10 to 60% of itself, and typically moves a centre by 0.1 eV, or by 0.3 for an early metal's d and 0.7 for a metal's p."}, "notes": ["Our DFT code projects the states on free atoms' orbitals, made orthogonal by Löwdin's method, and our own script averages over energy, so counts and shares are approximate.", "A shell's centre is the mean energy of the middle 80% of its filled states, over all its element's atoms, and its marks are the means around their 10% and 90% points. Its count includes its share of the bonds, so a formally empty shell has one too.", "Energies are from the valence-band top, and states are counted down to −12 eV. A shell may have gaps between its marks, so its centre is a mean and needn't be a level. Weight in a distant band can pull a mark far out, and the centre too.", "The shares of the highest filled and the lowest empty state are means over any states that are degenerate with them. Those within 0.3 eV can differ, since a flatter band nearby can outweigh that state.", "The rest of the states lies in shells that aren't named, such as most elements' outer s, or in no orbital, as between the atoms. Most metals' empty p shells aren't projected on, so their neighbours' counts and shares take in part of that weight.", "The remaining notes are on the crystal's structure and ground state.", "Without a U, the gap in r²SCAN+rVV10 of a compound with moments on an open d shell can be several times too narrow.", "r²SCAN+rVV10 can choose the wrong magnetic order, or give one to a crystal that really has none."], "caution": "Some of these results are doubtful; see the notes after them.", "values": {"filled_shells": {"Cu 3d": {"electrons_per_atom": 9.4, "centre_eV": -2.71, "lower_mark_eV": -4.7, "upper_mark_eV": -1.4}, "C 2p": {"electrons_per_atom": 2.7, "centre_eV": -6.14, "lower_mark_eV": -9.2, "upper_mark_eV": -3.8}, "O 2p": {"electrons_per_atom": 4.6, "centre_eV": -4.38, "lower_mark_eV": -8.5, "upper_mark_eV": -2.0}, "N 2p": {"electrons_per_atom": 3.6, "centre_eV": -5.08, "lower_mark_eV": -9.2, "upper_mark_eV": -1.1}, "H 1s": {"electrons_per_atom": 0.6, "centre_eV": -6.16, "lower_mark_eV": -10.2, "upper_mark_eV": -3.1}, "S 3p": {"electrons_per_atom": 4.4, "centre_eV": -2.7, "lower_mark_eV": -6.8, "upper_mark_eV": -0.9}}, "shares_within_0.3_eV_of_the_valence_band_top_percent": {"N 2p": 50, "Cu 3d": 29, "H 1s": 8, "C 2p": 3, "S 3p": 1, "the rest": 8}, "shares_within_0.3_eV_of_the_conduction_band_bottom_percent": {"Cu 3d": 52, "N 2p": 34, "H 1s": 5, "C 2p": 2, "the rest": 8}, "shares_of_the_highest_filled_state_percent": {"N 2p": 50, "Cu 3d": 28, "H 1s": 8, "C 2p": 4, "S 3p": 2, "O 2p": 1, "the rest": 8}, "shares_of_the_lowest_empty_state_percent": {"Cu 3d": 53, "N 2p": 32, "H 1s": 5, "C 2p": 1, "the rest": 8}, "other_spins_edge_below_the_valence_band_top_eV": 0.51, "other_spins_edge_above_the_conduction_band_bottom_eV": 2.77, "top_and_bottom_have_opposite_spins": true}, "structure": {"cell": {"a": 6.943, "b": 9.193, "c": 9.402, "alpha": 112.72, "beta": 106.79, "gamma": 103.03}, "sites": [["Cu", "1a", 0, 0, 0], ["C", "2i", 0.0252, 0.04, 0.3355], ["C", "2i", 0.026, 0.7703, 0.1497], ["C", "2i", 0.0324, 0.2848, 0.2812], ["C", "2i", 0.0303, 0.6793, 0.8664], ["C", "2i", 0.2904, 0.2207, 0.7829], ["C", "2i", 0.3527, 0.391, 0.7832], ["C", "2i", 0.4312, 0.7823, 0.6078], ["O", "2i", 0.4224, 0.5426, 0.1771], ["N", "2i", 0.0559, 0.2303, 0.0154], ["N", "2i", 0.055, 0.9024, 0.79], ["N", "2i", 0.0579, 0.1418, 0.7353], ["N", "2i", 0.36, 0.7131, 0.4589], ["H", "2i", 0.0186, 0.3618, 0.8756], ["H", "2i", 0.0358, 0.4579, 0.1795], ["H", "2i", 0.0217, 0.9046, 0.5601], ["H", "2i", 0.032, 0.6544, 0.6283], ["H", "2i", 0.2025, 0.089, 0.3848], ["H", "2i", 0.2033, 0.8318, 0.2078], ["H", "2i", 0.2096, 0.3334, 0.3478], ["H", "2i", 0.2075, 0.7287, 0.9336], ["H", "2i", 0.221, 0.2977, 0.0733], ["H", "2i", 0.2204, 0.9388, 0.828], ["H", "2i", 0.2528, 0.3748, 0.6597], ["H", "2i", 0.3245, 0.4847, 0.8806], ["H", "2i", 0.3303, 0.1324, 0.6893], ["H", "2i", 0.3943, 0.2402, 0.9075], ["H", "2i", 0.3999, 0.6085, 0.278], ["S", "2i", 0.4679, 0.1195, 0.1845]], "relaxed_in": "r²SCAN+rVV10", "starting_structure": "a measured one from the Crystallography Open Database"}, "ground_state": {"method": "r²SCAN+rVV10", "program": "our DFT code", "energy_above_hull_meV_per_atom": 180, "magnetic_order": "ferromagnetic", "kind_of_order_is_decided_in_this_method": false}, "notes_on_the_results": {"notes": ["What a shell has below the lowest energy that is counted, as in the 2s bands of N, O and F, is left out, so its count can be short. That limit may run through a band here, so the marks and centres of H 1s may depend on it.", "The remaining notes are on the crystal's structure and ground state.", "Its volume ends 6% smaller than in the measured structure from which it began. The calculation leaves out thermal and zero-point expansion.", "The magnetic order is undecided, since the lowest states are too close to rank with confidence.", "The gap depends on the order: in r²SCAN+rVV10 and on the same k-points, another state, with opposed spins and no net moment, has a gap that is 0.11 eV wider."]}, "run_times": {"this_property": ["Our DFT code, r²SCAN+rVV10 single point with density of states (57 atoms, 4×4×4 k-mesh, 441-point k-mesh for the density of states, spin-polarised): 4.8 min on 16 vCPUs (AMD EPYC)."]}}